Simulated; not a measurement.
{"formula": "(NH4)2Si(NH3)S3·2NH3", "space_group": "P-1", "property": "orbital make-up of the electronic states", "method": {"name": "r²SCAN+rVV10, with Löwdin's projections of the states", "program": "our DFT code", "known_error": "In our tests on 61 crystals, our DFT code and VASP agreed within 0.05 eV on a centre and 1 point on a share nine times in ten, but another choice of orbitals often changes a share by 10 to 60% of itself, and typically moves a centre by 0.1 eV, or by 0.3 for an early metal's d and 0.7 for a metal's p."}, "notes": ["Our DFT code projects the states on free atoms' orbitals, made orthogonal by Löwdin's method, and our own script averages over energy, so counts and shares are approximate.", "A shell's centre is the mean energy of the middle 80% of its filled states, over all its element's atoms, and its marks are the means around their 10% and 90% points. Its count includes its share of the bonds, so a formally empty shell has one too.", "Energies are from the valence-band top, and states are counted down to −12 eV. A shell may have gaps between its marks, so its centre is a mean and needn't be a level. Weight in a distant band can pull a mark far out, and the centre too.", "The shares of the highest filled and the lowest empty state are means over any states that are degenerate with them. Those within 0.3 eV can differ, since a flatter band nearby can outweigh that state.", "The remaining notes are on the crystal's structure and ground state.", "In a crystal of molecules, the gap in r²SCAN+rVV10 was typically 35 to 45% narrower than by G₀W₀ in our tests."], "caution": "Some of these results are doubtful; see the notes after them.", "values": {"filled_shells": {"Si 3p": {"electrons_per_atom": 2.0, "centre_eV": -6.06, "lower_mark_eV": -11.7, "upper_mark_eV": -2.2}, "N 2p": {"electrons_per_atom": 4.3, "centre_eV": -6.68, "lower_mark_eV": -8.5, "upper_mark_eV": -1.7}, "H 1s": {"electrons_per_atom": 0.5, "centre_eV": -7.5, "lower_mark_eV": -8.5, "upper_mark_eV": -5.2}, "S 3p": {"electrons_per_atom": 4.9, "centre_eV": -1.25, "lower_mark_eV": -3.7, "upper_mark_eV": -0.2}}, "shares_within_0.3_eV_of_the_valence_band_top_percent": {"S 3p": 92, "N 2p": 5, "H 1s": 2, "the rest": 2}, "shares_within_0.3_eV_of_the_conduction_band_bottom_percent": {"H 1s": 40, "S 3p": 7, "Si 3p": 2, "N 2p": 1, "the rest": 50}, "shares_of_the_highest_filled_state_percent": {"S 3p": 92, "N 2p": 6, "H 1s": 1, "the rest": 1}, "shares_of_the_lowest_empty_state_percent": {"H 1s": 43, "S 3p": 5, "Si 3p": 1, "N 2p": 1, "the rest": 50}}, "structure": {"cell": {"a": 6.245, "b": 6.503, "c": 12.783, "alpha": 97.37, "beta": 90.96, "gamma": 93.97}, "sites": [["Si", "2i", 0.1155, 0.1797, 0.1955], ["N", "2i", 0.1575, 0.6567, 0.445], ["N", "2i", 0.233, 0.39, 0.8935], ["N", "2i", 0.2694, 0.9729, 0.12], ["N", "2i", 0.3416, 0.1487, 0.6224], ["N", "2i", 0.37, 0.5935, 0.6334], ["H", "2i", 0.0167, 0.6955, 0.4784], ["H", "2i", 0.0951, 0.4518, 0.8689], ["H", "2i", 0.1939, 0.7657, 0.3963], ["H", "2i", 0.1308, 0.5171, 0.3988], ["H", "2i", 0.226, 0.2304, 0.8691], ["H", "2i", 0.2354, 0.9504, 0.0392], ["H", "2i", 0.2395, 0.8321, 0.1473], ["H", "2i", 0.2063, 0.072, 0.6461], ["H", "2i", 0.2397, 0.4127, 0.9759], ["H", "2i", 0.2989, 0.6239, 0.5614], ["H", "2i", 0.2932, 0.6697, 0.6958], ["H", "2i", 0.341, 0.1137, 0.5424], ["H", "2i", 0.3624, 0.4321, 0.6371], ["H", "2i", 0.368, 0.4639, 0.866], ["H", "2i", 0.4312, 0.0127, 0.1314], ["H", "2i", 0.4723, 0.3448, 0.3614], ["H", "2i", 0.4694, 0.0805, 0.6502], ["S", "2i", 0.1668, 0.1299, 0.3499], ["S", "2i", 0.2015, 0.8868, 0.8614], ["S", "2i", 0.2555, 0.4581, 0.1523]], "relaxed_in": "r²SCAN+rVV10", "starting_structure": "a measured one from the Crystallography Open Database"}, "ground_state": {"method": "r²SCAN+rVV10", "program": "our DFT code", "energy_above_hull_meV_per_atom": 0, "magnetic_order": "none"}, "notes_on_the_results": {"notes": ["What a shell has below the lowest energy that is counted, as in the 2s bands of N, O and F, is left out, so its count can be short. That limit may run through a band here, so the marks and centres of Si 3p may depend on it.", "The rest of the states lies in shells that aren't named, such as most elements' outer s, or in no orbital, as between the atoms. At the conduction-band bottom it is so large that the named shells are a poor description."]}, "run_times": {"this_property": ["Our DFT code, r²SCAN+rVV10 single point with density of states (52 atoms, 48 k-points, 405-point k-mesh for the density of states): 68 s on 16 vCPUs (AMD EPYC)."]}}